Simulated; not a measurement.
{"formula": "CrSnTe3", "space_group": "P2_1/m", "property": "Bader charges", "method": {"name": "r²SCAN+rVV10, with Bader's analysis of the density", "program": "our DFT code", "known_error": "In our tests on over 100 crystals, our DFT code's and VASP's mean charges of an element differed by 0.01 e in the median, and by about 0.3 e at most, in perchlorates, where our DFT code's match a calculation with all the electrons."}, "notes": ["Sites are numbered by element in the order of the structure's list, and are given only where an element's atoms differ by 0.05 e or more.", "A Bader charge is not an oxidation state: in a salt it's usually smaller, and in an alloy it also counts how the atoms share the space.", "Our own script averages the atoms' charges, and gives any maximum of the density on a bond between two like atoms of a non-metal or metalloid to those atoms.", "Electrons between the atoms, as in an electride, count as an atom's unless the density has a maximum there.", "The values leave out spin–orbit coupling.", "The remaining notes are on the crystal's structure and ground state.", "r²SCAN+rVV10 can give a metal moments that are too large, or that the real one lacks, and can choose the wrong order."], "caution": "The crystal's structure or ground state is in some doubt; see the notes after the results.", "structure": {"cell": {"a": 7.201, "b": 4.07, "c": 9.908, "beta": 90.14}, "sites": [["Cr", "2e", 0.0761, 0.25, 0.3258], ["Sn", "2e", 0.4242, 0.25, 0.6982], ["Te", "2e", 0.067, 0.25, 0.8278], ["Te", "2e", 0.3777, 0.25, 0.1554], ["Te", "2e", 0.7842, 0.25, 0.5098]], "relaxed_in": "r²SCAN+rVV10", "starting_structure": "a calculated one from the Alexandria database"}, "values": {"mean_charges_e": {"Cr": 0.99, "Sn": 0.72, "Te": -0.57}, "charges_of_unlike_sites_e": {"Te1": -0.54, "Te2": -0.49, "Te3": -0.68}, "mean_basin_volumes_Å3": {"Cr": 12.6, "Sn": 23.4, "Te": 36.4}}, "ground_state": {"method": "r²SCAN+rVV10", "program": "our DFT code", "energy_above_hull_meV_per_atom": 24, "magnetic_order": "ferromagnetic", "kind_of_order_is_decided_in_this_method": false}, "notes_on_the_results": {"notes": ["The remaining notes are on the crystal's structure and ground state.", "The magnetic order is undecided, since the lowest states are too close to rank with confidence."]}, "run_times": {"this_property": ["Our DFT code, r²SCAN+rVV10 single point with Bader charges (10 atoms, 288 k-points, spin-polarised): 65 s on 16 vCPUs (AMD EPYC)."]}}